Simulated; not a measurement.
{"formula": "NiInGa", "space_group": "F-43m", "property": "relaxed structure and formation energy", "method": {"name": "r²SCAN", "program": "dft", "known_error": "On alloys and other crystals with few anions or none in our tests, it missed measured formation enthalpies by 0.05 eV per atom and volumes by 1.5% on average. Its competing phases and elements may have used any of our builds. Put on one zero, their energies agreed within 0.13 meV per atom in nine of ten, but about one magnetic run in fifty ended in another state."}, "notes": ["A learned potential took the relaxation's first steps, and DFT finished it. No distortion of lower symmetry was looked for, except any that an order of spins or orbitals brings, so the crystal may be unstable against one.", "The hull is built from a list of measured and predicted phases of these elements, in the same method. Most of those were relaxed by a learned potential and then loosely by DFT, which in a few left the potential's cell as it was.", "In our tests the cohesive energies of 22 transition metals missed by 0.4 eV per atom on average, and a compound carries its elements' errors in proportion.", "The states at the Fermi level are averaged over about 0.1 eV.", "Our list of phases has no other structure of this formula, so none was compared."], "structure": {"cell": {"a": 5.915}, "sites": [["Ni", "4a", 0, 0, 0], ["In", "4c", 0.25, 0.25, 0.25], ["Ga", "4d", 0.75, 0.75, 0.75]], "relaxed_in": "r²SCAN", "before_relaxation": {"source": "a calculated one from the Open Quantum Materials Database", "space_group": "F-43m", "cell": {"a": 5.985}, "sites": [["Ni", "4a", 0, 0, 0], ["In", "4c", 0.25, 0.25, 0.25], ["Ga", "4d", 0.75, 0.75, 0.75]]}}, "values": {"formation_energy_eV_per_atom": -0.203, "energy_above_hull_meV_per_atom": 102, "cohesive_energy_eV_per_atom": 3.5, "band_gap_eV": 0.0, "states_at_fermi_level_per_eV_per_atom": 0.41, "unenhanced_sommerfeld_coefficient_mJ_per_K2_per_mol_of_atoms": 0.97, "density_g_per_cm3": 7.81, "volume_Å3_per_atom": 17.24, "magnetic_order": "none", "dimensions_of_bonding": 3, "is_polar": false, "nearest_neighbours_Å": {"Ni–Ga": 2.56, "Ni–In": 2.56}, "neighbours": {"Ni": "4 In at 2.56 Å and 4 Ga at 2.56 Å", "In": "4 Ni at 2.56 Å and 6 Ga at 2.96 Å", "Ga": "4 Ni at 2.56 Å and 6 In at 2.96 Å"}, "lowest_mixture_of_other_formulas": [{"formula": "Ni2Ga3", "space_group": "P-3m1", "share_of_atoms": 0.556, "formation_energy_eV_per_atom": -0.426, "structure_is_from": "the Materials Project"}, {"formula": "Ni3In7", "space_group": "Im-3m", "share_of_atoms": 0.37, "formation_energy_eV_per_atom": -0.183, "structure_is_from": "the Materials Project"}, {"formula": "In", "share_of_atoms": 0.074}], "energy_above_that_mixture_meV_per_atom": 102}, "notes_on_the_results": {"notes": ["The formation energy is relative to ferromagnetic fcc Ni, tetragonal In and α-Ga.", "No lower state came from starting with parallel spins."]}, "run_times": {"relaxation_and_ground_state": ["The learned potential PET-OMat, first guess at the structure, which DFT may not use (3 atoms): 8 s on 4 vCPUs (AMD EPYC).", "r²SCAN single point, 4 runs (3 atoms): from 3 s (6×6×6 k-mesh, spin-polarised) to 7 s (9×9×9 k-mesh, light settings) on 4 vCPUs, summing to 20 s.", "r²SCAN relaxation, 2 runs (3 atoms): 12 s (9×9×9 k-mesh, 5 steps) and 25 s (16×16×16 k-mesh, 4 steps) on 4 vCPUs (Intel Xeon).", "r²SCAN single point with band energies (3 atoms, 1,024 k-points, bands at 145 k-points): 5 s on 4 vCPUs (AMD EPYC).", "Together these used 4.7 vCPU-minutes."]}}